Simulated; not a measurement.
{"formula": "Y2HfZrAs4", "space_group": "P2/m", "property": "electric field gradients and quadrupole couplings", "method": {"name": "r²SCAN", "program": "dft", "known_error": "In our tests on 74 crystals, 83 quadrupole couplings of various elements lay typically 10% from the measured ones, and within 25% four times in five, though small ones can be far off."}, "notes": ["The gradients are for atoms at rest. Vzz is the tensor's principal value of largest size. A coupling is the size of eQVzz/h, for the isotope's tabulated quadrupole moment Q (Stone, IAEA, INDC(NDS)-0833, 2021). A site's number counts its element's sites in the structure's order.", "Spin–orbit coupling is left out, which can move the gradients at and beside Hf. In our tests it moved some heavy elements' by next to nothing, and Bi's in Bi₂Se₃ by over half."], "caution": "Some of these results are doubtful; see the notes after them.", "values": {"sites": {"Y1": {"Vzz_1e21_V_per_m2": 0.73, "asymmetry": 0.07}, "Y2": {"Vzz_1e21_V_per_m2": 0.7, "asymmetry": 0.24}, "Hf": {"Vzz_1e21_V_per_m2": -3.55, "asymmetry": 0.06, "isotope": "177Hf", "quadrupole_coupling_size_MHz": 289, "highest_NQR_line_MHz": 61.9}, "Zr": {"Vzz_1e21_V_per_m2": -1.61, "asymmetry": 0.01, "isotope": "91Zr", "quadrupole_coupling_size_MHz": 6.85, "highest_NQR_line_MHz": 2.05}, "As1": {"Vzz_1e21_V_per_m2": -0.76, "asymmetry": 0.64, "Vzz_axis": "along c", "isotope": "75As", "quadrupole_coupling_size_MHz": 5.74, "highest_NQR_line_MHz": 3.06}, "As2": {"Vzz_1e21_V_per_m2": -0.66, "asymmetry": 0.93, "Vzz_axis": "at 69° to its shortest bond (to Hf)", "isotope": "75As", "quadrupole_coupling_size_MHz": 4.95, "highest_NQR_line_MHz": 2.81}}}, "structure": {"cell": {"a": 6.845, "b": 3.951, "c": 6.907, "beta": 109.25}, "sites": [["Y", "1a", 0, 0, 0], ["Y", "1e", 0.5, 0.5, 0], ["Hf", "1f", 0, 0.5, 0.5], ["Zr", "1g", 0.5, 0, 0.5], ["As", "2m", 0.2424, 0, 0.7334], ["As", "2n", 0.2529, 0.5, 0.265]], "relaxed_in": "r²SCAN", "starting_structure": "a calculated one from the Alexandria database"}, "ground_state": {"method": "r²SCAN", "program": "dft", "energy_above_hull_meV_per_atom": 22, "magnetic_order": "none"}, "notes_on_the_results": {"notes": ["By Löwdin's projections, As1's p orbital along the axis of Vzz holds 1.33 electrons, and the two across it 1.33 each on average; As2's p orbital along the axis of Vzz holds 1.34 electrons, and the two across it 1.33 each on average. These counts move charge from anions to cations, so they compare only between sites with like neighbours, and to about 0.03 electron. In our tests an imbalance of under 0.2 electron followed the gradient poorly.", "At Y1, Y2, Hf and Zr, a coarser mesh of k-points may change the gradient by up to a quarter, or by 0.04 × 10²¹ V/m² where it is small.", "Where the asymmetry is near 1, Vzz's sign and axis say little."]}, "run_times": {"this_property": ["r²SCAN single point with electric field gradients, 2 runs (8 atoms): 19 s (1,008 k-points) and 38 s (2,304 k-points) on 16 vCPUs (AMD EPYC).", "r²SCAN single point (8 atoms, 490 k-points): 15 s on 16 vCPUs (AMD EPYC).", "Together these used 19 vCPU-minutes."]}}